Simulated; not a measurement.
{"formula": "Mg3TeO6", "space_group": "R3", "property": "second-order optical susceptibility", "method": {"name": "r²SCAN perturbation theory to third order, for the electrons at low frequency with the ions held", "program": "The DFT code, with our own scripts for the figures over directions", "known_error": "In our tests on 17 crystals with gaps over 1.5 eV in r²SCAN, a main entry was typically 15% from the one measured with infrared light and at worst 3 times it, in NaNO₂, and small entries were far rougher."}, "notes": ["The response has local fields but no excitons, and keeps r²SCAN's own gap, which is about 4.0 eV on its k-mesh, though a mesh can miss the band edges.", "d is half of χ⁽²⁾, in Voigt's notation with x along a and z along c. Symmetry, and Kleinman's at low frequency, gives the entries that aren't listed, and all change sign in the inverted crystal.", "A powder's d is Kurtz and Perry's root mean square over orientations, which ignores phase matching. The largest d is a size, without its sign.", "Miller's ratio is the powder's d over the cube of the mean linear susceptibility.", "The values leave out spin–orbit coupling.", "The remaining notes are on the crystal's structure and ground state.", "The gap in r²SCAN is typically 20 to 30% too narrow, by our tests."], "caution": "The crystal's structure or ground state is in some doubt; see the notes after the results.", "values": {"powder_d_pm_per_V": 1.22, "largest_d_with_pump_and_harmonic_polarised_alike_pm_per_V": 1.52, "light_polarised_for_that_d": "along c", "d_pm_per_V": {"d33": -1.52, "d11": -1.12, "d22": 0.99, "d31": -0.04}, "refractive_indices_for_light_polarised": {"across c": 1.8, "along c": 1.79}, "miller_ratio_pm_per_V": 0.11}, "structure": {"cell": {"a": 5.146, "c": 13.839}, "sites": [["Mg", "3a", 0, 0, 0], ["Mg", "3a", 0, 0, 0.2104], ["Mg", "3a", 0, 0, 0.4938], ["Te", "3a", 0, 0, 0.6991], ["O", "9b", 0.0352, 0.6983, 0.7698], ["O", "9b", 0.0451, 0.372, 0.2761]], "relaxed_in": "r²SCAN", "starting_structure": "a calculated one from the Open Quantum Materials Database"}, "ground_state": {"method": "r²SCAN", "program": "dft", "energy_above_hull_meV_per_atom": 10, "magnetic_order": "none"}, "notes_on_the_results": {"notes": ["The remaining notes are on the crystal's structure and ground state.", "The crystal lies 10 meV per atom above another structure of this formula, one from the Materials Project in space group R-3."]}, "run_times": {"this_property": ["r²SCAN DFPT Raman tensors and χ⁽²⁾ with their ground state (10 atoms, 3×3×3 k-mesh, 4×4×4 k-mesh for the density and further k-points of its own for the field's response): 26 s on 16 vCPUs (AMD EPYC)."]}}